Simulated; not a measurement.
{"formula": "LaMg5P4", "space_group": "P-3m1", "property": "Bader charges", "method": {"name": "r²SCAN, with Bader's analysis of the density", "program": "our DFT code", "known_error": "In our tests on over 100 crystals, our DFT code's and VASP's mean charges of an element differed by 0.01 e in the median, and by about 0.3 e at most, in perchlorates, where our DFT code's match a calculation with all the electrons."}, "notes": ["Sites are numbered by element in the order of the structure's list, and are given only where an element's atoms differ by 0.05 e or more.", "A Bader charge is not an oxidation state: in a salt it's usually smaller, and in an alloy it also counts how the atoms share the space.", "Our own script averages the atoms' charges, and gives any maximum of the density on a bond between two like atoms of a non-metal or metalloid to those atoms.", "Electrons between the atoms, as in an electride, count as an atom's unless the density has a maximum there."], "structure": {"cell": {"a": 4.202, "c": 13.661}, "sites": [["La", "1a", 0, 0, 0], ["Mg", "1b", 0, 0, 0.5], ["Mg", "2d", "1/3", "2/3", 0.1939], ["Mg", "2d", "1/3", "2/3", 0.6674], ["P", "2d", "1/3", "2/3", 0.3879], ["P", "2d", "1/3", "2/3", 0.8619]], "relaxed_in": "r²SCAN", "starting_structure": "a calculated one, made by putting other elements into a structure from the Materials Project or the Crystallography Open Database and relaxing it with the learned potential PET-OMat"}, "values": {"mean_charges_e": {"La": 1.51, "Mg": 1.62, "P": -2.4}, "charges_of_unlike_sites_e": {"Mg1": 1.66, "Mg2": 1.61, "Mg3": 1.62, "P1": -2.45, "P2": -2.36}, "mean_basin_volumes_Å3": {"La": 23.4, "Mg": 6.4, "P": 38.4}}, "ground_state": {"method": "r²SCAN", "program": "our DFT code", "energy_above_hull_meV_per_atom": 20, "magnetic_order": "none"}, "run_times": {"this_property": ["Our DFT code, r²SCAN single point with Bader charges (10 atoms, 576 k-points): 22 s on 4 vCPUs (AMD EPYC)."]}}